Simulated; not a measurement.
{"material": "amorphous Mg₀.₆Ti₀.₄O₁.₄ on Si", "family": "amorphous insulators on silicon, germanium and other cubic channels", "design": {"channel": "Si", "host": "Mg", "guest": "Ti", "share": 0.4, "nitrogen": 0}, "what": "band alignment of amorphous Mg₀.₆Ti₀.₄O₁.₄ and Si(001), as the mean of 10 stacks", "method": "A stack is periodic, with two abrupt interfaces on Si(001), and has no native oxide, interlayer, hydrogen or fixed charge. The insulator has just enough extra anions to take the electrons of the faces' cut bonds. The insulator was melted and quenched between the faces by the learned potential PET-MAD, with every mass set to 25 u, under restraints that keep the channel whole, its back bonds free of anions, the anions apart and the film unpolarised. Then r²SCAN relaxed it for up to about eight steps at one k-point, with the channel's inner planes held, and lined up the two sides by the potentials at their atoms. The insulator's edges are medians over 6 cells of the glass alone, which PET-MAD quenched and r²SCAN relaxed. They are from PBE0 with 1/ε∞ of exact exchange, in one snapshot of PET-MAD's zero-point and 300 K vibrations. The channel's edges are HSE06's at r²SCAN's lattice, with the valence edge raised as spin–orbit coupling raises r²SCAN's. The code is our DFT code, but for the channel's lattice and spin–orbit shift and the glass's ε∞, which are VASP's. The optical permittivity is from r²SCAN in VASP.", "check_against_measurements": {"summary": "This method failed its check, against internal photoemission from one group on 12 channels and photoemission from seven groups on silicon. Between channels, a change in the insulator's conduction edge over the channel's valence edge was 0.68 eV off (root mean square), where 0.5 was allowed and predicting no change gives 0.70. A change of insulator was 0.69 eV off for electrons, against 0.64, and 0.87 for holes, against 0.92. Without silica, both were about twice as far off as predicting no change. Against internal photoemission, the conduction edges of insulators other than silica lay 0.5 eV too low on silicon, on average, and 0.5 eV too high on germanium. Barriers for holes were 0.7 eV too high on average, and Al₂O₃'s and HfO₂'s on silicon 0.9 to 2.3 eV too high. Nine of the alloy channels weren't compared, SiGe among them. The channel's gap, which the barrier for electrons subtracts, is unchecked, as are the density, the permittivity and the bonds.", "properties": {}}, "caveats": ["The potential feels no long-range field, and it sets where the ions near the interface end up, and so the interface's dipole. Melting eight pairs again in r²SCAN moved their mean barriers by up to 0.7 eV, and the standard errors leave that out.", "A stack has a gap if r²SCAN gives it over 0.3 eV at its one k-point. The others are averaged in, and the mean is unsound if they are the majority.", "By our own rule, a cell is partly crystallised if its cations' strongest Bragg peak is over half a perfect crystal's. Glassy ones have 0.15 to 0.4 of it, and some lie between.", "The hybrid's gaps of these glasses can miss those of real films by about 2 eV either way. Silica's is 9.9 eV against a measured 8.9 (Afanas'ev and Stesmans, 2000)."], "against_photoemission": "This very pair wasn't compared. In the check's MgO on Si, the insulator's conduction edge over the channel's valence edge is 0.80 eV below one group's measured value, and the barrier for holes is 0.31 eV above what follows from that group's gap of the insulator. This design may miss by another amount.", "percent_of_stacks_with_a_gap": 90.0, "channel_gap_ev": 1.117, "values": {"electron_barrier_ev": 1.045, "hole_barrier_ev": 3.691, "insulator_gap_ev": 5.853, "density_g_cm3": 3.265, "optical_permittivity": 3.624}, "standard_errors_of_sampling": {"electron_barrier_ev": 0.097, "hole_barrier_ev": 0.104, "insulator_gap_ev": 0.092, "density_g_cm3": 0.037, "optical_permittivity": 0.035}, "standard_deviation_between_stacks_ev": 0.266, "with_the_glass_edges_from": {"r2scan": {"electron_barrier_ev": 0.114, "hole_barrier_ev": 2.558}, "hse06": {"electron_barrier_ev": 0.662, "hole_barrier_ev": 3.299}, "dielectric_dependent_pbe0_at_rest": {"electron_barrier_ev": 1.083, "hole_barrier_ev": 3.876}}, "partly_crystallised_but_counted_with_the_rest": {"stacks": "0 of 10", "cells_of_the_glass": "0 of 6"}, "definitions": "The barrier for holes is the channel's valence edge less the insulator's, and that for electrons is the insulator's conduction edge less the channel's. By our own rule, the glass's valence edge passes over one filled level for every 20 anions, which in oxides usually puts it 0.2 to 0.7 eV under the highest, and with nitrogen can put it further. Its conduction edge passes over up to as many empty levels that are spread over fewer than ten atoms.", "run_times": ["r²SCAN and HSE06 on the channel's crystal in our DFT code (8 atoms): 26 s on 16 vCPUs (Intel Xeon).", "melt, quench and vibrations of the glass with PET-MAD, 6 runs (120 atoms): 4,976 to 8,808 s each on 4 vCPUs (AMD EPYC).", "r²SCAN relaxation of the glass in our DFT code, 6 runs (120 atoms): 245 to 860 s each on 16 vCPUs (AMD EPYC, Intel Xeon).", "levels of the glass in our DFT code, once with HSE06 and twice with dielectric-dependent PBE0, 6 runs (120 atoms): 356 to 1,437 s each on 16 vCPUs (AMD EPYC, Intel Xeon).", "melt and quench of the insulator on the channel with PET-MAD, 10 runs (236 atoms): 998 to 1,651 s each on 16 vCPUs (AMD EPYC, Intel Xeon).", "r²SCAN relaxation of the stack in our DFT code, 10 runs (236 atoms): 162 to 454 s each on 16 vCPUs (Intel Xeon)."]}